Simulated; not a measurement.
{"step": "SiN(CH3)2* + H* → HN(CH3)2* + Si*", "face": "Mo₅Si₃(110)", "about": "Part of a network of reactions for the thermal atomic layer deposition of Mo5Si3 on itself. The slab was cut from the crystal at rev-vdW-DF2's lattice (a = 9.661, c = 4.905 Å), and is 6.8 Å thick, with its lowest 39% of atoms held and Si outermost. In rev-vdW-DF2 it had the lowest surface energy of 18 endings of 3 low-index faces that aren't polar, each in its smallest cell, at chemical potentials midway between those of the film's equilibria with its two neighbouring solids. In rev-vdW-DF2's tests of this slab with Cl, CO and an adatom, a finer k-mesh than the energies' moved an energy of adsorption by up to 0.01 eV (0.7%), a wider cell (where the site was the same) by 0.010 eV (0.5%), and more held layers by 0.11 eV (5.8%), where the percentages are of those energies' mean size.", "method": "Plane-wave PAW DFT in our DFT code. rev-vdW-DF2 made the structures and vibrations, from starts that learned potentials proposed, and r²SCAN+rVV10, optB88-vdW and RPBE are single points on those structures. optB88-vdW is close kin to rev-vdW-DF2, so their agreement shows little, and RPBE has no dispersion, so it binds large fragments too weakly. A star marks what is adsorbed. Each fragment is alone in its cell on a clean face, where a film that grows is crowded and rough. Energies are electronic, with no zero-point energy unless they say so. The slab is Mo30Si24, with its lowest 21 atoms held, in a cell of 1.01 nm² by 25 Å, with a dipole correction. Its k-mesh is 2×2 shifted for structures and 3×3 for energies, which are extrapolated from a Gaussian smearing of 0.2 eV. Each energy had a search for lower electronic states. rev-vdW-DF2's also tested for a magnet, and the other methods have spin only where it found one. Wavenumbers are with the slab held still, so by the reduced mass the stretch of a bond to one of its atoms is too low, by up to about half where that atom is much the lighter. Reactants and products are each at their lowest found, and apart, from runs that aren't among those timed here. Atoms count as bonded within 1.22 times the sum of their covalent radii plus 0.1 Å, and hollows of different stacking aren't told apart.", "search": "The learned potential PET-MAD began 18 scans and 40 guesses with the bonds half made, and refined the lowest. Another learned potential climbed from 32 copies of the lowest tops. DFT tried 1 of the lowest paths, and a lower one may exist. Moves between sites and conformers are taken to be faster than the step. One calculator jumped between all these structures, which is the likely cause of any warning on its trajectory's energy.", "known_errors": ["Against 15 barriers of small molecules on Ru, Rh, Ir and NiAl, derived from measurements (three are those of functionals that match molecular beams, one of them RPBE), the mean absolute error was 0.41 eV (46% of the mean size) in rev-vdW-DF2, 0.50 (55%) in r²SCAN+rVV10, 0.35 (39%) in optB88-vdW and 0.16 (18%) in RPBE. On average rev-vdW-DF2 put the 7 from the gas 0.56 eV (77%) too low, the 5 splittings on the surface 0.29 eV (31%) too low and the 3 recombinations 0.28 eV (22%) too high. In rev-vdW-DF2, 29 differences between them of over 0.2 eV (0.87 on average) were 58% off, and 86% had the right sign. So rev-vdW-DF2 missed our pass mark (0.2 eV and 25%, with differences under 50% off and 85% right in sign). RPBE met it. Trends between faces are barely tested. No measured case had a halogen, a precursor or a large ligand, or was on Mo or a silicide.", "A random 162 steps were searched again on PET-MAD alone, about three times as hard and from another seed. In rev-vdW-DF2 its top was over 0.1 eV lower (about 14% of a typical barrier) in 24, and that much higher in 11. Only 10 of the lower ones were converged saddles that lead to the products, and those were at most 0.5 eV lower.", "As a test of the program alone, VASP made r²SCAN+rVV10 single points on the same structures for 1099 steps of smaller fragments without spin. Its barriers differed from our DFT code's by a mean 0.004 eV (0.6% of their mean size), and by at most 0.03."], "outcome": "The top is a saddle that was converged on DFT's forces, with a negative curvature along its mode. DFT relaxations from its two sides gave the structures before and after it. Those could stop at 0.05 eV/Å, so either may be a shelf and no true minimum. It's the highest point of a path of several stages, not all of which DFT followed.", "top_above_the_reactants_eV": {"rev-vdW-DF2": 1.97, "r²SCAN+rVV10": 2.01, "optB88-vdW": 2.12, "RPBE": 2.12, "range": "0.15 eV, 7% of their mean size (0.15 eV without RPBE)"}, "reaction_energy_eV": {"rev-vdW-DF2": 0.83, "r²SCAN+rVV10": 0.88, "optB88-vdW": 0.9, "RPBE": 1.0, "range": "0.17 eV, 19% of their mean size (0.07 eV without RPBE)", "signs": "agree"}, "rates": {"about": "By transition-state theory, at kT/h over the highest in free energy of the top and the two sides, with no tunnelling, diffusion or count of equivalent paths. Where two fragments meet, a constant is per site, and is to be multiplied by both coverages. The adsorbate's atoms vibrate harmonically on a rigid slab, with imaginary modes and those under 50 cm⁻¹ raised to that, which understates the entropy of what is loosely bound.", "°C": [200, 300, 400], "forward": {"rev-vdW-DF2_zero_point_change_to_the_top_eV": -0.07, "rev-vdW-DF2_prefactor_over_the_top_at_300_°C_per_s": "2.1e+12", "log10_rate_constant_per_s": {"rev-vdW-DF2": [-8.1, -4.5, -1.9], "r²SCAN+rVV10": [-8.5, -4.8, -2.2], "optB88-vdW": [-9.6, -5.8, -3.0], "RPBE": [-9.6, -5.7, -3.0], "range": [1.5, 1.3, 1.1], "range_without_RPBE": [1.5, 1.3, 1.1]}}, "backward": {"rev-vdW-DF2_zero_point_change_to_the_top_eV": -0.2, "rev-vdW-DF2_prefactor_over_the_top_at_300_°C_per_s": "6.6e+12", "log10_rate_constant_per_s": {"rev-vdW-DF2": [2.7, 4.5, 5.8], "r²SCAN+rVV10": [2.9, 4.7, 5.9], "optB88-vdW": [1.8, 3.8, 5.2], "RPBE": [3.0, 4.7, 6.0], "range": [1.2, 0.9, 0.8], "range_without_RPBE": [1.1, 0.9, 0.7]}}}, "in_rev-vdW-DF2": {"apart": {"SiN(CH3)2*": "Si to 2 Mo and 1 Si", "H*": "H to 2 Mo", "HN(CH3)2*": "N to 1 Mo", "Si*": "Si to 3 Mo and 3 Si"}, "along_the_path": {"before": {"eV_against_the_top_on_the_structures_mesh": -1.23, "parting_N5–Si10_Å": 1.72, "forming_N5–H11_Å": 3.26, "bonded": "Si to 3 Mo and 3 Si; H to 2 Mo"}, "top": {"eV_against_the_top_on_the_structures_mesh": 0.0, "parting_N5–Si10_Å": 1.88, "forming_N5–H11_Å": 1.45, "bonded": "Si to 3 Mo and 3 Si; H to 1 Mo"}, "after": {"eV_against_the_top_on_the_structures_mesh": -0.66, "parting_N5–Si10_Å": 2.01, "forming_N5–H11_Å": 1.03, "bonded": "Si to 3 Mo and 3 Si"}}, "at_the_top": {"bonds_to_the_slab_Å": {"Si10–Si(s)": [2.37, 2.43, 2.43], "Si10–Mo(s)": [2.79, 2.81, 2.93], "H11–Mo(s)": [2.15]}, "own_bonds_Å": {"C1–N5": 1.47, "N5–C6": 1.47, "N5–Si10": 1.88}, "bader_charge_e": -0.07, "bader_charges_e": {"C1": 0.29, "N5": -1.24, "C6": 0.3, "Si10": 0.42}, "work_function_eV": {"clean": 4.92, "with_it": 3.93}, "d_band_centre_of_the_bonded_atoms_when_clean_eV": -0.35, "largest_move_of_a_slab_atom_Å": 0.22, "wavenumbers_cm-1": "1346i 82 94 127 159 169 189 207 251 328 338 390 547 874 924 1018 1035 1077 1134 1149 1204 1380 1406 1415 1426 1435 1447 2916 2924 2985 2988 3007 3018", "structure_Å": "C1 0.00 0.00 2.42; H2 -0.72 0.29 3.21; H3 1.02 -0.03 2.84; H4 -0.03 0.76 1.62; N5 -0.34 -1.32 1.87; C6 -0.31 -2.36 2.91; H7 0.68 -2.37 3.39; H8 -1.08 -2.17 3.68; H9 -0.49 -3.35 2.46; Si10 -1.73 -1.36 0.60; H11 0.63 -1.63 0.83; Mo(s) -2.28 -2.06 -2.07; Si(s) -0.60 -0.13 -1.08; Mo(s) 0.30 -2.82 -0.93; Mo(s) -3.29 0.38 -0.92; Si(s) -4.00 -2.02 0.05; Si(s) -2.15 -3.69 0.05"}}, "run_times": ["a search for a fragment's poses with the learned potential PET-MAD (64 atoms): 366 s on 16 vCPUs (AMD EPYC).", "a search for a step's saddles with the learned potential PET-MAD (65 atoms): 1,679 s on 16 vCPUs (AMD EPYC).", "rev-vdW-DF2 search for a saddle and its ends in our DFT code, with the learned potential PET-MAD choosing the steps (65 atoms): 500 s on 16 vCPUs (Intel Xeon).", "rev-vdW-DF2 relaxation of a slab in our DFT code (54 atoms): 20 s on 16 vCPUs (AMD EPYC).", "rev-vdW-DF2 single point on a slab in our DFT code, with a search for lower electronic states, 3 runs (54 to 65 atoms): 17 to 391 s each on 16 vCPUs (AMD EPYC, Intel Xeon).", "r²SCAN+rVV10 single point on a slab in our DFT code, with a search for lower electronic states, 2 runs (54 to 65 atoms): 51 to 93 s each on 16 vCPUs (AMD EPYC).", "optB88-vdW single point on a slab in our DFT code, with a search for lower electronic states, 2 runs (54 to 65 atoms): 41 to 73 s each on 16 vCPUs (Intel Xeon).", "RPBE single point on a slab in our DFT code, with a search for lower electronic states, 2 runs (54 to 65 atoms): 41 to 45 s each on 16 vCPUs (Intel Xeon).", "searches for saddles and their ends with a learned potential, and not DFT (65 atoms): 24 s on one shared H100.", "rev-vdW-DF2 force constants of an adsorbate by finite differences in our DFT code, 2 runs (65 atoms): 268 to 750 s each on 16 vCPUs (AMD EPYC, Intel Xeon)."]}